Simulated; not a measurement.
{"material": "amorphous Sn₄₃Ge₂₉In₂₈ oxide", "nominal_atomic_percent": {"Ge": 10.14, "In": 9.79, "O": 65.03, "Sn": 15.03}, "how_its_cells_were_made": "The learned potential PET-MAD-S 1.6 cooled 6 melts of about 101 atoms (starting temperature 3400 to 4000 K) at 74 to 89 K/ps, with its pressure corrected to DFT's, to 45% of their starting temperature, and then to 300 K in a few ps. VASP, in r²SCAN+rVV10 without spin, then relaxed each glass's atoms and volume at 0 K. Springs kept the hot anions from pairing. So fast a quench leaves more disorder than a real glass has, and the composition may really crystallise or unmix.", "cells": 6, "density": {"method": "The volume that VASP's r²SCAN+rVV10 gave after the learned potential's quench.", "known_error": "It was 4% from the measured density (root mean square) in 45 oxide glasses and dense films.", "g_per_cm3": 6.11}, "thermal_conductivity": {"method": "Calculated by the harmonic theory of Allen and Feldman, in r²SCAN+rVV10 without spin, by our plane-wave PAW DFT code. That relaxed each cell's atoms again at its volume, to 0.003 eV/Å, and found its force constants by perturbation theory, at 500 eV and Γ. They were interpolated to 4×4×4 wavevectors, with the long-ranged forces of the Born charges. A mode's diffusivity sums its couplings to the others by the heat flux, and we gave that sum's delta function a Gaussian's standard deviation of 1 to 1.1 meV, which is four spacings of the lower half of the modes. The modes have Bose–Einstein statistics, and the structure is frozen at every temperature. Anharmonicity, the long free paths of sound waves, any electrons' heat and a film's interfaces are left out.", "known_error": "It usually reads low, and it failed its check on films. For about 55 bulk oxide glasses at room temperature, it gave a median 0.8 of the measured value, and 0.65 to 1.1 for eight in ten. About a quarter of those were measured as diffusivities, which we multiplied by our own heat capacities. For 19 oxide and nitride films the median was 0.8 too, but that range was 0.5 to 1.6, and it predicted the changes between one laboratory's films no better than assuming none. In–Zn and In–Ga–Zn oxides read 0.45 to 0.75, and no oxide of Hf or Zr could be checked. Other temperatures are nearly unchecked, and the cold values can be much lower still, as Si₃N₄'s was at 100 K.", "numerical_tests": "In tests on three to fourteen oxide cells each, other k-points, a higher cutoff or HSE06 moved the value at 300 K by under 2%. Twice the atoms moved Al₂O₃'s by 2%, and SiO₂'s by −1 ± 8%. VASP's force constants, with our own sum, agreed within 3% in two cells.", "at_300_k_w_per_m_k": 0.742, "its_standard_error_over_the_cells": 0.02, "by_cell_at_300_k_w_per_m_k": {"1": 0.692, "2": 0.814, "3": 0.726, "4": 0.75, "5": 0.685, "6": 0.784}, "thermal_diffusivity_at_300_k_mm2_per_s": 0.306, "by_temperature_w_per_m_k": {"100 K": 0.408, "150 K": 0.54, "200 K": 0.632, "250 K": 0.696, "300 K": 0.742, "400 K": 0.798, "500 K": 0.83, "600 K": 0.849}}, "minimum_thermal_conductivity": {"method": "Cahill and Pohl's formula, for comparison, with the speeds of sound from Voigt's averages of VASP's r²SCAN+rVV10 elastic constants. For those a learned potential proposed how the ions follow a strain.", "known_error": "For about 75 oxides and nitrides, the value at 300 K was a median 1.0 times the measured one, and 0.7 to 1.6 for eight in ten. Such cells' Young's moduli average about a fifth under the measured ones, so the speeds are probably a tenth low.", "longitudinal_and_transverse_speeds_km_per_s": [5.13, 2.64], "at_300_k_w_per_m_k": 0.95, "at_high_temperature_w_per_m_k": 1.1}, "thermodynamics": {"method": "Our harmonic sums over the same r²SCAN+rVV10 modes of our DFT code, at constant volume.", "known_error": "They weren't checked against measurements. They leave out anharmonicity, expansion, the glass transition and the configurational entropy.", "heat_capacity_j_per_g_k": {"100 K": 0.167, "150 K": 0.248, "200 K": 0.312, "250 K": 0.36, "300 K": 0.396, "400 K": 0.444, "500 K": 0.471, "600 K": 0.488}, "vibrational_entropy_at_300_k_j_per_k_and_mole_of_atoms": 19.7, "zero_point_energy_mev_per_atom": 70.0}, "vibrations": {"method": "Our sums over the same harmonic r²SCAN+rVV10 modes and Allen–Feldman diffusivities of our DFT code, with the cells pooled. A participation ratio is 1 where all atoms share a mode's energy equally.", "known_error": "They weren't checked against measurements. In four cells of various glasses, VASP's wavenumbers agreed within about 5 cm⁻¹ (root mean square). So small a cell describes the lowest band poorly, and overstates a localised mode's participation ratio.", "columns": ["per cent of the modes", "their mean diffusivity in mm²/s", "per cent of the conductivity at 300 K", "their mean participation ratio at Γ", "per cent of the infrared intensity at Γ, by the Born charges of every cell"], "by_wavenumber_per_cm": {"0 to 50": [1.6, 0.866, 6.2, 0.16, 0.2], "50 to 100": [7.4, 0.501, 16.0, 0.25, 0.9], "100 to 150": [10.0, 0.422, 17.9, 0.32, 2.3], "150 to 200": [9.1, 0.372, 14.0, 0.39, 3.6], "200 to 250": [9.2, 0.302, 11.1, 0.4, 5.5], "250 to 300": [8.2, 0.241, 7.5, 0.39, 7.1], "300 to 350": [6.5, 0.201, 4.7, 0.33, 7.5], "350 to 400": [5.5, 0.178, 3.3, 0.26, 7.5], "400 to 450": [5.6, 0.203, 3.6, 0.25, 10.3], "450 to 500": [6.1, 0.241, 4.2, 0.26, 10.6], "500 to 550": [5.8, 0.228, 3.5, 0.25, 10.0], "550 to 600": [4.6, 0.221, 2.4, 0.22, 8.4], "600 to 650": [4.4, 0.202, 2.0, 0.17, 6.9], "650 to 700": [4.5, 0.176, 1.6, 0.17, 5.2], "700 to 750": [4.2, 0.145, 1.1, 0.15, 5.6], "750 to 800": [3.3, 0.113, 0.6, 0.1, 3.5], "800 to 850": [2.3, 0.062, 0.2, 0.06, 2.5], "850 to 900": [1.0, 0.045, 0.1, 0.02, 1.6], "900 to 950": [0.4, 0.018, 0.0, 0.02, 0.6], "950 to 1000": [0.1, 0.01, 0.0, 0.02, 0.0]}}, "dielectric_response": {"method": "Perturbation theory in r²SCAN+rVV10 by our DFT code, on a shifted 2×2×2 mesh, with the ions' part from the harmonic modes at Γ. One soft mode can dominate that part in a cell, so these are medians over every cell.", "known_error": "These weren't themselves checked against measurements. In 356 oxide cells both constants were a median 2% above those of a method in VASP, whose static constant erred by about 25% against measured oxides. That one was 1.6 to 1.8 times too high for five of nine films with much La or Zr, and only 0.4 to 0.6 of the four highest measured constants, those of Nb₂O₅, SrTa₂O₆, LaLuO₃ and a bismuth borate.", "electronic_dielectric_constant": 4.05, "static_dielectric_constant": 13.7, "mean_born_charges_e": {"Ge": 3.62, "In": 3.38, "O": -2.02, "Sn": 4.08}}, "run_times": ["r²SCAN+rVV10 relaxation, perturbation theory with a field and Allen–Feldman sums in our DFT code, 6 runs (100 to 103 atoms): 677 to 874 s each on 16 vCPUs (AMD EPYC)."]}